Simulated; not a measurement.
{"formula": "Ba2CuF6", "space_group": "Cmce", "property": "surface energy and band edges", "of": {"face": "(3 1 1)", "termination": "F, with 2 F at 0.32 Å beneath it as cut"}, "method": {"name": "r²SCAN on a slab, with HSE06 for the band edges that are marked so", "program": "dft", "known_error": "Magnets with a gap are untested, and on ten faces of other crystals ionisation energies were on average 0.8 eV too low in r²SCAN and 0.4 eV off in HSE06, and up to 1.7 and 1.1 too low."}, "notes": ["The slab was started in the crystal's magnetic order, and no other was tried at the face.", "The moments are sizes, for each element's outermost atoms, however deep those lie. Each is within a sphere whose radius is about 0.4 of its atom's shortest bond, so a change in that bond at the face changes the value by that alone.", "The cut breaks 19.1 Ba–F (2.60 to 3.00 Å) and 2.4 Cu–F (2.33 Å) bonds per nm², for the two new faces together.", "The slab's atoms weren't shaken in DFT, so any distortion that orders the orbitals at the face may have been missed. In our tests with a U on six faces whose ions have a choice of orbitals, shaking lowered two surface energies, by 12 and 23%.", "The slab is bare and stoichiometric. A learned potential (PET-OMat) chose its cut and starting positions, from which r²SCAN relaxed it, with its middle held. A reconstruction may have been missed.", "The remaining notes are on the crystal's structure and ground state.", "r²SCAN can choose the wrong magnetic order, or give one to a crystal that really has none."], "caution": "The crystal's structure or ground state is in some doubt; see the notes after the results.", "structure": {"cell": {"a": 15.785, "b": 5.831, "c": 5.925}, "sites": [["Ba", "8d", 0.35, 0, 0], ["Cu", "4a", 0, 0, 0], ["F", "8d", 0.1188, 0, 0], ["F", "8e", 0.25, 0.248, 0.25], ["F", "8f", 0, 0.2843, 0.1687]], "relaxed_in": "r²SCAN", "starting_structure": "a measured one from the Crystallography Open Database", "slab": {"atoms": 108, "thickness_A": 19.6, "surface_cell": {"a": 8.31, "b": 10.29, "gamma": 77.8}}}, "values": {"surface_energy_J_per_m2": 0.46, "ionisation_energy_eV": 5.99, "electron_affinity_eV": 4.34, "ionisation_energy_hse06_eV": 7.78, "electron_affinity_hse06_eV": 3.03, "gap_at_face_eV": 1.65, "tensile_surface_stress_averaged_over_directions_N_per_m": 0.7, "outer_atoms_move_out_from_slab_middle_A": {"F": -0.29}, "moment_within_spheres_of_topmost_atoms_μB": {"Cu": 0.76}, "their_moment_within_spheres_in_the_crystal_μB": {"Cu": 0.76}}, "ground_state": {"method": "r²SCAN", "program": "dft", "energy_above_hull_meV_per_atom": 0, "magnetic_order": "ferromagnetic", "kind_of_order_is_decided_in_this_method": false}, "notes_on_the_results": {"notes": ["The remaining notes are on the crystal's structure and ground state.", "The crystal's relaxation moved far from the starting structure.", "The magnetic order is undecided, since the lowest states are too close to rank with confidence.", "Without a U, the gap in r²SCAN of a compound with moments on an open d shell can be several times too narrow."]}, "run_times": {"this_property": ["The learned potential PET-OMat, first guess at the structure, which DFT may not use (18 atoms): 9 s on 4 vCPUs (AMD EPYC).", "The learned potential PET-OMat, screening and relaxations of candidate slabs, 3 runs (at most 96 atoms): from 1.9 min (1 face) to 10 min (14 faces) on 16 vCPUs (AMD EPYC), summing to 14 min.", "r²SCAN relaxation in a fixed cell, 8 runs (spin-polarised, cell with vacuum): from 29 s (36 atoms, 6 k-points, 6 steps) to 2.6 min (108 atoms, 4 k-points, 7 steps) on 16 vCPUs (AMD EPYC), summing to 9.5 min.", "r²SCAN single point, 13 runs (spin-polarised): from 16 s (18 atoms, 140 k-points) to 1.8 min (108 atoms, 6 k-points, cell with vacuum) on 16 vCPUs (AMD EPYC), summing to 10 min.", "r²SCAN single point, 3 runs (18 atoms, spin-polarised): from 26 s (60 k-points) to 33 s (48 k-points) on 4 vCPUs (AMD EPYC), summing to 86 s.", "r²SCAN single point with band energies, 4 runs (spin-polarised, cell with vacuum): from 2.5 min (54 atoms, 12 k-points, bands at 22 k-points) to 5.0 min (108 atoms, 6 k-points, bands at 17 k-points) on 16 vCPUs (AMD EPYC), summing to 14 min.", "r²SCAN single point with band energies (18 atoms, 36 k-points, bands at 1 k-point, spin-polarised): 17 s on 4 vCPUs (AMD EPYC).", "HSE06 single point with band energies (18 atoms, 36 k-points, bands at 2 k-points, spin-polarised): 41 s on 16 vCPUs (AMD EPYC).", "HSE06 single point, 4 runs (spin-polarised, cell with vacuum): from 1.7 min (36 atoms, 6 k-points) to 5.0 min (72 atoms, 4 k-points) on 16 vCPUs (AMD EPYC), summing to 11 min.", "Together these used 16 vCPU-hours.", "These runs were for 4 cuts of its faces together."]}}